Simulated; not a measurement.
{"formula": "Ag3Zn6Al", "space_group": "P2_1/m", "property": "orbital make-up of the electronic states", "method": {"name": "r²SCAN, with Löwdin's projections of the states", "program": "our DFT code", "known_error": "In our tests on 61 crystals, our DFT code and VASP agreed within 0.05 eV on a centre and 1 point on a share nine times in ten, but another choice of orbitals often changes a share by 10 to 60% of itself, and typically moves a centre by 0.1 eV, or by 0.3 for an early metal's d and 0.7 for a metal's p."}, "notes": ["Our DFT code projects the states on free atoms' orbitals, made orthogonal by Löwdin's method, and our own script averages over energy, so counts and shares are approximate.", "A shell's centre is the mean energy of the middle 80% of its filled states, over all its element's atoms, and its marks are the means around their 10% and 90% points. Its count includes its share of the bonds, so a formally empty shell has one too.", "In our tests against measurement (in arXiv:1505.05245 and arXiv:2007.11150), r²SCAN put the d states of Zn and Cd 1.6 to 3.2 eV too high.", "Energies are from the Fermi level, and states are counted down to −12 eV, or −17 for Zn 3d and Al 3p. A shell may have gaps between its marks, so its centre is a mean and needn't be a level. Weight in a distant band can pull a mark far out, and the centre too.", "Densities of states are of both spins, and are converged to about 5%, except beside narrow peaks and in dips. Those at the Fermi level are averaged over about 0.1 eV, so beside a steep edge they take in its tail."], "caution": "Some of these results are doubtful; see the notes after them.", "values": {"filled_shells": {"Ag 4d": {"electrons_per_atom": 9.8, "centre_eV": -5.58, "lower_mark_eV": -7.0, "upper_mark_eV": -4.5}, "Zn 3d": {"electrons_per_atom": 10.0, "centre_eV": -7.91, "lower_mark_eV": -8.4, "upper_mark_eV": -7.2}, "Al 3p": {"electrons_per_atom": 3.1, "centre_eV": -4.37, "lower_mark_eV": -8.7, "upper_mark_eV": -1.0}}, "states_at_the_fermi_level_per_eV_per_atom": 0.24, "mean_states_per_eV_per_atom_in_ranges_from_the_fermi_level": {"−1.5 to 0 eV": 0.27, "−0.3 to 0 eV": 0.24, "0 to 0.3 eV": 0.22, "0 to 1.5 eV": 0.22}, "shares_at_the_fermi_level_percent": {"Al 3p": 11, "Ag 4d": 5, "Zn 3d": 2, "the rest": 83}, "states_at_the_fermi_level_per_eV_per_atom_of_its_element": {"Ag 4d": 0.038, "Zn 3d": 0.006, "Al 3p": 0.26}}, "structure": {"cell": {"a": 7.325, "b": 4.564, "c": 9.596, "beta": 109.34}, "sites": [["Ag", "2e", 0.0851, 0.25, 0.2311], ["Ag", "2e", 0.3014, 0.25, 0.0293], ["Ag", "2e", 0.692, 0.25, 0.626], ["Zn", "2e", 0.1048, 0.25, 0.7316], ["Zn", "2e", 0.2966, 0.25, 0.5359], ["Zn", "2e", 0.4949, 0.25, 0.3283], ["Zn", "2e", 0.4996, 0.25, 0.8289], ["Zn", "2e", 0.6939, 0.25, 0.1326], ["Zn", "2e", 0.8974, 0.25, 0.9306], ["Al", "2e", 0.8941, 0.25, 0.4309]], "relaxed_in": "r²SCAN", "starting_structure": "a calculated one from the Alexandria database"}, "ground_state": {"method": "r²SCAN", "program": "our DFT code", "energy_above_hull_meV_per_atom": 18, "magnetic_order": "none"}, "notes_on_the_results": {"notes": ["Within 1.5 eV of the Fermi level the density of states, per eV and atom and averaged over about 0.1 eV, is highest (0.30) at −1.25 eV. Within 1.5 eV of the Fermi level it is lowest (0.17) at +0.90 eV.", "The rest of the states lies in shells that aren't named, such as most elements' outer s, or in no orbital, as between the atoms. At the Fermi level it is so large that the named shells are a poor description. Most metals' empty p shells aren't projected on, so their neighbours' counts and shares take in part of that weight."]}, "run_times": {"this_property": ["Our DFT code, r²SCAN single point with density of states (20 atoms, 160 k-points, 1,200-point k-mesh for the density of states): 93 s on 16 vCPUs (AMD EPYC)."]}}